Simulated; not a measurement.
{"formula": "Sc3CuGa3", "space_group": "C2/m", "property": "orbital make-up of the electronic states", "method": {"name": "r²SCAN, with Löwdin's projections of the states", "program": "our DFT code", "known_error": "In our tests on 61 crystals, our DFT code and VASP agreed within 0.05 eV on a centre and 1 point on a share nine times in ten, but another choice of orbitals often changes a share by 10 to 60% of itself, and typically moves a centre by 0.1 eV, or by 0.3 for an early metal's d and 0.7 for a metal's p."}, "notes": ["Our DFT code projects the states on free atoms' orbitals, made orthogonal by Löwdin's method, and our own script averages over energy, so counts and shares are approximate.", "A shell's centre is the mean energy of the middle 80% of its filled states, over all its element's atoms, and its marks are the means around their 10% and 90% points. Its count includes its share of the bonds, so a formally empty shell has one too.", "Energies are from the Fermi level, and states are counted down to −12 eV, or −17 for Sc 3d, Ga 4s and Ga 4p. A shell may have gaps between its marks, so its centre is a mean and needn't be a level. Weight in a distant band can pull a mark far out, and the centre too.", "Densities of states are of both spins, and are converged to about 5%, except beside narrow peaks and in dips. Those at the Fermi level are averaged over about 0.1 eV, so beside a steep edge they take in its tail.", "The rest of the states lies in shells that aren't named, such as most elements' outer s, or in no orbital, as between the atoms. Most metals' empty p shells aren't projected on, so their neighbours' counts and shares take in part of that weight.", "The d shell of Sc is wide enough to take in part of the neighbours' states, so its weight in the filled states and at the Fermi level can be too high."], "values": {"filled_shells": {"Sc 3d": {"electrons_per_atom": 1.7, "centre_eV": -1.59, "lower_mark_eV": -5.3, "upper_mark_eV": -0.2}, "Cu 3d": {"electrons_per_atom": 9.7, "centre_eV": -3.47, "lower_mark_eV": -4.1, "upper_mark_eV": -2.7}, "Ga 4s": {"electrons_per_atom": 1.2, "centre_eV": -6.55, "lower_mark_eV": -8.7, "upper_mark_eV": -2.7}, "Ga 4p": {"electrons_per_atom": 2.7, "centre_eV": -2.32, "lower_mark_eV": -6.0, "upper_mark_eV": -0.6}}, "states_at_the_fermi_level_per_eV_per_atom": 0.63, "mean_states_per_eV_per_atom_in_ranges_from_the_fermi_level": {"−1.5 to 0 eV": 0.67, "−0.3 to 0 eV": 0.48, "0 to 0.3 eV": 0.75, "0 to 1.5 eV": 0.63}, "shares_at_the_fermi_level_percent": {"Sc 3d": 70, "Ga 4p": 20, "Cu 3d": 3, "Ga 4s": 1, "the rest": 6}, "states_at_the_fermi_level_per_eV_per_atom_of_its_element": {"Sc 3d": 1.03, "Cu 3d": 0.13, "Ga 4s": 0.018, "Ga 4p": 0.3}}, "structure": {"cell": {"a": 10.003, "b": 4.116, "c": 13.31, "beta": 109.62}, "sites": [["Sc", "4i", 0.0359, 0, 0.3832], ["Sc", "4i", 0.1008, 0, 0.9218], ["Sc", "4i", 0.2364, 0, 0.2266], ["Cu", "4i", 0.2557, 0, 0.6074], ["Ga", "4i", 0.365, 0, 0.4542], ["Ga", "4i", 0.3845, 0, 0.9244], ["Ga", "4i", 0.4733, 0, 0.7659]], "relaxed_in": "r²SCAN", "starting_structure": "a calculated one from the Alexandria database"}, "ground_state": {"method": "r²SCAN", "program": "our DFT code", "energy_above_hull_meV_per_atom": 11, "magnetic_order": "none"}, "notes_on_the_results": {"notes": ["Within 1.5 eV of the Fermi level the density of states, per eV and atom and averaged over about 0.1 eV, is highest (0.93) at −0.75 eV. It stays above half of that from −1.98 to −0.38 eV, which reaches beyond those 1.5 eV. Within 1.5 eV of the Fermi level it is lowest (0.43) at −0.30 eV."]}, "run_times": {"this_property": ["Our DFT code, r²SCAN single point with density of states (14 atoms, 10×10×10 k-mesh, 18×18×18 k-mesh for the density of states): 2.8 min on 16 vCPUs (AMD EPYC)."]}}